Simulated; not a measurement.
{"material": "amorphous SiO₂/largely crystalline HfO₂ with an oxide layer of 50% Ga and 50% Sr", "family": "dipole layers between amorphous silica and largely crystalline hafnia", "design": {"dopant": "Sr", "codopant": "Ga", "share": 50}, "added_cations_1e14_per_cm2": {"Ga": 3.63, "Sr": 3.63}, "method": "Learned potentials made this structure. NEP89 quenched the two films, and PET-MAD relaxed them, and then, with every mass set to 25 u, melted the middle of the stack at 5000 K, held it at 3200 K for 4.5 ps, cooled it to 1400 K in 9 ps and then to 100 K, and relaxed it. r²SCAN at 500 eV (PAW, Γ point, dipole correction) then relaxed it for up to 12 steps, towards 0.12 eV/Å. Atoms tagged 0 stayed where the potentials put them, and those tagged 2 moved as one body. The undoped stacks' and crystalline oxides' values were calculated beforehand in the DFT code, with the same PAW files. A threshold shift is the vacuum step of a blank, which is the same stack with a layer of HfO₂, less this stack's.", "check_against_measurements": "This method missed its check: for six elements, differences between mean shifts were 0.32 V off, where 0.25 was allowed and predicting no change gives 0.44. That supports a large change's direction, and not its size. The other quantities are unchecked. No measured shift was compared for Ga. Measured with Sr alone, in other stacks: the most negative of five caps of unknown dose (Kirsch et al., Applied Physics Letters, 2008), whose shifts were 0.25 to 0.6 V in size (Sivasubramani et al., VLSI Symposium 2007).", "limits": "There is no silicon channel, gate metal or fixed charge, and the layer was put at the interface by hand. The potentials have no explicit long-range electrostatics. PET-MAD's energies favour large dipoles more than r²SCAN's do, so it probably exaggerates differences between layers. The slab's free faces can set its gap. The melt's height is fixed by an assumed volume for each oxide, which the added thickness mostly repeats.", "note": "This is one small glass. Its step scatters from glass to glass by 0.6 to 1.2 V, depending on the layer, so only the mean of many is a prediction. A state's shares are as the DFT code divides it among the atoms, and another division would give other shares.", "zero_of_the_shifts": "The blank only adds HfO₂ to HfO₂, which should shift nothing, yet its vacuum step lies 0.26 ± 0.05 V from that of the stack with no layer, for an unknown cause. So the zero of these shifts is unsure by about that much, and those from the blank were mostly more negative than the measured ones.", "threshold_shift_of_all_cells_V": {"mean": -0.615, "standard_error": 0.08, "cells": 128, "mean_from_the_stack_with_no_layer": -0.35}, "r2SCAN": {"vacuum_step_hafnia_less_silica_eV": -1.075, "slab_gap_eV": 3.888, "highest_filled_state_shares": {"O": 0.94, "Si": 0.0, "Hf": 0.02, "Ga": 0.02, "Sr": 0.02}, "lowest_empty_state_shares": {"O": 0.55, "Si": 0.06, "Hf": 0.02, "Ga": 0.33, "Sr": 0.04}, "threshold_shift_V": 0.279, "largest_force_left_eV_per_angstrom": 0.116, "dopants": {"Ga": {"effective_coordination_number": 3.66, "oxygen_bond_angstrom": 1.823, "share_of_its_oxygens_on_Si": 0.67, "share_of_its_oxygens_on_Hf": 0.4}, "Sr": {"effective_coordination_number": 5.02, "oxygen_bond_angstrom": 2.503, "share_of_its_oxygens_on_Si": 0.53, "share_of_its_oxygens_on_Hf": 0.58}}, "Si_O_Si_bridges": 40, "oxygens_on_one_Si": 16, "O_O_bonds": 0}, "structure_from_the_learned_potentials": {"cell_angstrom": [10.5, 10.5, 29.0], "elements": "O Si O O Si O O O Si O O O Si Si O O Si O O Si Si Si O O O O O O O Si Si O O Si O Si Si O Si O O O O O O O Si O O Si O Si O Si O Si O O O Si O O O Si O O Si Si O O O O O O Hf O O Hf O Hf O Hf O O Hf O O O O O O Hf O O Hf Hf O O Hf O Hf O O O O O O Hf Hf Hf O Hf O Hf Hf O Hf O O O O Hf O O O Hf Hf O O Hf O O O Hf O O Hf O O O Hf O O O O Ga Sr Ga O O Ga Sr O O Sr O O O Ga Sr O O", "tags": "111010011110011110000000011011011100110100001000111110100110100100001011222122221211212122112121111122112111112221121122112212211222121112221221111111111111111111", "positions_angstrom": [[2.174, 8.852, 15.212], [8.529, 6.085, 16.049], [5.996, 6.192, 9.202], [5.727, 4.44, 7.411], [4.231, 8.282, 11.848], [9.86, 3.636, 6.011], [4.069, 10.345, 7.75], [7.577, 8.029, 10.605], [0.234, 8.075, 11.272], [6.776, 3.782, 9.72], [5.752, 8.156, 12.556], [3.89, 1.062, 5.408], [5.192, 7.603, 6.196], [6.012, 1.176, 10.935], [0.952, 4.859, 9.998], [3.228, 5.789, 9.22], [1.643, 6.142, 9.357], [2.062, 2.992, 5.76], [9.553, 6.292, 6.169], [6.739, 4.906, 8.569], [4.602, 10.347, 6.205], [10.162, 10.208, 6.637], [0.714, 2.523, 7.948], [4.682, 3.587, 5.323], [3.867, 2.398, 7.666], [8.101, 9.507, 12.885], [0.858, 8.807, 12.584], [0.279, 1.008, 5.84], [8.846, 2.23, 9.191], [8.564, 8.668, 9.477], [3.622, 2.554, 6.046], [2.242, 9.997, 17.792], [2.142, 1.53, 12.29], [7.028, 8.906, 11.848], [6.201, 0.14, 6.372], [4.479, 6.776, 9.039], [3.091, 9.402, 16.452], [9.798, 9.177, 10.452], [4.22, 1.172, 8.692], [3.136, 0.986, 9.886], [7.399, 4.626, 5.435], [4.439, 8.884, 5.498], [8.222, 4.952, 7.882], [5.248, 6.187, 5.401], [5.667, 1.396, 9.372], [1.017, 6.368, 7.877], [5.783, 4.693, 5.819], [9.318, 7.638, 8.505], [0.564, 3.689, 12.49], [0.624, 2.132, 11.977], [3.573, 9.788, 11.933], [3.358, 0.829, 11.48], [8.415, 5.414, 17.651], [8.778, 4.847, 6.336], [6.27, 10.129, 11.113], [7.301, 9.563, 6.875], [8.658, 9.953, 6.096], [0.467, 1.712, 10.434], [3.442, 7.38, 12.928], [10.303, 7.266, 7.261], [7.408, 1.895, 11.419], [10.142, 0.188, 8.191], [4.367, 7.405, 7.566], [8.057, 3.041, 10.347], [7.586, 9.566, 8.478], [0.325, 8.695, 6.607], [10.347, 1.604, 8.959], [0.586, 2.57, 6.332], [8.814, 4.047, 11.27], [6.732, 8.081, 6.472], [1.413, 7.508, 10.252], [4.351, 7.843, 10.294], [8.821, 9.391, 21.662], [5.321, 6.668, 21.862], [1.822, 8.142, 23.247], [7.076, 10.446, 20.149], [3.563, 1.746, 23.671], [0.068, 0.306, 22.141], [5.314, 4.138, 21.665], [0.068, 5.554, 22.148], [5.446, 5.605, 18.12], [5.324, 8.141, 23.252], [3.835, 8.095, 19.582], [10.38, 2.496, 19.854], [7.069, 0.304, 22.148], [6.875, 8.166, 18.937], [7.067, 1.744, 23.676], [3.551, 2.743, 19.743], [0.071, 9.437, 23.614], [1.819, 6.667, 21.859], [0.003, 0.534, 16.16], [8.707, 3.741, 19.423], [1.818, 1.418, 21.855], [7.19, 5.316, 20.063], [8.815, 2.89, 23.252], [2.001, 9.097, 19.585], [3.471, 0.088, 19.991], [5.33, 0.324, 18.11], [0.157, 6.228, 18.034], [1.13, 6.142, 14.02], [1.816, 2.89, 23.248], [7.074, 9.437, 23.624], [0.574, 4.774, 16.519], [7.644, 0.996, 14.81], [3.571, 6.998, 23.671], [10.451, 5.075, 19.796], [3.77, 5.456, 20.085], [5.188, 4.009, 19.511], [10.282, 1.174, 17.955], [3.569, 6.509, 18.253], [0.068, 1.743, 23.672], [3.569, 5.554, 22.146], [8.82, 6.668, 21.86], [3.578, 1.28, 18.136], [1.596, 3.516, 19.701], [8.818, 1.421, 21.859], [0.303, 4.542, 14.55], [1.669, 7.488, 18.383], [3.573, 9.44, 23.623], [0.072, 6.995, 23.676], [6.849, 2.924, 19.238], [8.693, 9.255, 19.521], [5.326, 9.388, 21.666], [5.319, 1.417, 21.862], [9.527, 7.561, 19.063], [8.822, 8.141, 23.249], [7.068, 5.553, 22.15], [3.455, 5.667, 16.297], [4.124, 8.242, 16.906], [3.568, 0.304, 22.145], [7.059, 4.186, 23.626], [1.825, 9.389, 21.662], [0.153, 10.217, 19.755], [5.315, 2.892, 23.251], [8.647, 10.386, 17.906], [9.051, 2.704, 17.711], [5.404, 9.466, 19.524], [8.81, 4.14, 21.668], [7.073, 6.994, 23.677], [1.816, 4.139, 21.665], [2.564, 3.941, 16.584], [0.061, 4.186, 23.622], [3.564, 4.189, 23.623], [4.329, 3.0, 17.309], [1.698, 2.295, 17.893], [10.293, 5.048, 11.334], [1.648, 0.77, 14.589], [8.365, 0.84, 13.23], [10.101, 1.318, 12.93], [9.903, 6.756, 11.731], [1.816, 7.763, 13.746], [8.801, 9.338, 15.683], [8.841, 4.957, 14.933], [2.093, 4.954, 18.371], [6.888, 1.837, 16.92], [9.788, 7.101, 16.318], [1.835, 3.208, 14.901], [7.228, 6.989, 15.822], [7.067, 6.402, 18.571], [5.017, 6.939, 14.973], [3.608, 0.397, 16.056], [4.742, 1.627, 11.834]]}, "structure_after_r2SCAN": {"cell_angstrom": [10.5, 10.5, 29.0], "elements": "O Si O O Si O O O Si O O O Si Si O O Si O O Si Si Si O O O O O O O Si Si O O Si O Si Si O Si O O O O O O O Si O O Si O Si O Si O Si O O O Si O O O Si O O Si Si O O O O O O Hf O O Hf O Hf O Hf O O Hf O O O O O O Hf O O Hf Hf O O Hf O Hf O O O O O O Hf Hf Hf O Hf O Hf Hf O Hf O O O O Hf O O O Hf Hf O O Hf O O O Hf O O Hf O O O Hf O O O O Ga Sr Ga O O Ga Sr O O Sr O O O Ga Sr O O", "tags": "111010011110011110000000011011011100110100001000111110100110100100001011222122221211212122112121111122112111112221121122112212211222121112221221111111111111111111", "positions_angstrom": [[2.108, 8.289, 15.198], [8.564, 5.44, 16.008], [5.987, 6.183, 9.196], [5.727, 4.44, 7.411], [4.232, 8.154, 11.85], [9.86, 3.636, 6.011], [4.069, 10.345, 7.75], [7.542, 7.934, 10.532], [0.192, 8.001, 11.278], [6.78, 3.787, 9.72], [5.752, 8.01, 12.525], [3.89, 1.062, 5.408], [5.192, 7.603, 6.196], [6.061, 1.109, 10.944], [0.968, 4.845, 10.036], [3.225, 5.791, 9.22], [1.634, 6.125, 9.364], [2.062, 2.992, 5.76], [9.553, 6.292, 6.169], [6.739, 4.906, 8.569], [4.602, 10.347, 6.205], [10.162, 10.208, 6.637], [0.714, 2.523, 7.948], [4.682, 3.587, 5.323], [3.867, 2.398, 7.666], [8.185, 9.17, 12.875], [0.857, 8.616, 12.642], [0.279, 1.008, 5.84], [8.874, 2.261, 9.209], [8.549, 8.646, 9.473], [3.622, 2.554, 6.046], [2.28, 9.336, 17.777], [2.16, 1.326, 12.283], [7.038, 8.746, 11.831], [6.201, 0.14, 6.372], [4.479, 6.776, 9.039], [3.088, 8.782, 16.4], [9.764, 9.137, 10.489], [4.22, 1.172, 8.692], [3.165, 0.914, 9.898], [7.399, 4.626, 5.435], [4.439, 8.884, 5.498], [8.222, 4.952, 7.882], [5.248, 6.187, 5.401], [5.671, 1.334, 9.386], [1.017, 6.368, 7.877], [5.783, 4.693, 5.819], [9.318, 7.638, 8.505], [0.572, 3.449, 12.43], [0.651, 1.903, 11.961], [3.595, 9.665, 11.989], [3.406, 0.698, 11.481], [8.473, 4.736, 17.579], [8.778, 4.847, 6.336], [6.374, 10.075, 11.192], [7.301, 9.563, 6.875], [8.658, 9.953, 6.096], [0.494, 1.546, 10.412], [3.442, 7.156, 12.835], [10.303, 7.266, 7.261], [7.411, 1.886, 11.388], [10.142, 0.188, 8.191], [4.367, 7.405, 7.566], [8.054, 3.044, 10.374], [7.586, 9.566, 8.478], [0.325, 8.695, 6.607], [10.347, 1.604, 8.959], [0.586, 2.57, 6.332], [8.815, 4.052, 11.291], [6.732, 8.081, 6.472], [1.389, 7.491, 10.254], [4.356, 7.849, 10.272], [8.915, 8.632, 21.628], [5.416, 5.909, 21.828], [1.917, 7.383, 23.213], [7.176, 9.734, 20.097], [3.658, 0.987, 23.637], [0.162, -0.453, 22.107], [5.409, 3.38, 21.631], [0.163, 4.796, 22.114], [5.526, 4.926, 18.114], [5.418, 7.382, 23.218], [3.936, 7.385, 19.495], [10.497, 1.783, 19.813], [7.164, -0.455, 22.114], [6.958, 7.471, 18.884], [7.162, 0.985, 23.642], [3.622, 2.003, 19.744], [0.166, 8.678, 23.58], [1.914, 5.908, 21.826], [0.091, -0.047, 16.054], [8.797, 3.012, 19.427], [1.912, 0.659, 21.821], [7.302, 4.6, 20.025], [8.91, 2.132, 23.218], [2.092, 8.39, 19.551], [3.565, -0.643, 19.958], [5.388, -0.391, 18.067], [0.219, 5.553, 18.012], [1.099, 5.719, 13.814], [1.91, 2.131, 23.215], [7.169, 8.678, 23.591], [0.706, 4.189, 16.463], [7.719, 0.495, 14.862], [3.665, 6.239, 23.637], [10.545, 4.359, 19.747], [3.828, 4.709, 20.044], [5.253, 3.282, 19.458], [10.386, 0.494, 17.886], [3.651, 5.806, 18.193], [0.162, 0.984, 23.638], [3.664, 4.796, 22.112], [8.915, 5.909, 21.826], [3.654, 0.584, 18.134], [1.698, 2.832, 19.653], [8.913, 0.662, 21.825], [0.403, 4.08, 14.513], [1.736, 6.791, 18.365], [3.668, 8.681, 23.589], [0.167, 6.236, 23.642], [6.934, 2.206, 19.262], [8.796, 8.563, 19.482], [5.421, 8.63, 21.632], [5.414, 0.658, 21.828], [9.578, 6.843, 19.044], [8.917, 7.382, 23.215], [7.163, 4.794, 22.116], [3.576, 4.965, 16.225], [4.108, 7.589, 16.792], [3.663, -0.455, 22.111], [7.153, 3.427, 23.592], [1.92, 8.63, 21.628], [0.244, 9.504, 19.74], [5.41, 2.133, 23.217], [8.795, 9.667, 17.84], [9.131, 2.009, 17.701], [5.499, 8.758, 19.49], [8.904, 3.382, 21.634], [7.167, 6.235, 23.643], [1.91, 3.38, 21.632], [2.652, 3.258, 16.532], [0.155, 3.427, 23.588], [3.659, 3.43, 23.589], [4.444, 2.339, 17.364], [1.795, 1.632, 17.833], [10.349, 4.963, 11.423], [1.716, 0.187, 14.436], [8.499, 0.46, 13.32], [10.149, 1.063, 12.914], [9.858, 6.684, 11.698], [1.782, 7.358, 13.641], [8.941, 8.698, 15.595], [8.936, 4.337, 14.878], [2.198, 4.266, 18.313], [6.941, 1.169, 16.957], [9.833, 6.448, 16.288], [1.891, 2.66, 14.806], [7.258, 6.33, 15.754], [7.16, 5.701, 18.551], [5.045, 6.335, 14.883], [3.626, -0.222, 16.026], [4.774, 1.506, 11.857]]}, "run_times": ["melt and quench of 2 cells with the learned potential PET-MAD, 64 runs (162 atoms): 2,303 to 5,479 s each on 4 vCPUs (AMD EPYC, Intel Xeon).", "r²SCAN relaxation, 128 runs (162 atoms): 106 to 926 s each on 16 vCPUs (AMD EPYC, Intel Xeon).", "HSE06 single point, 4 runs (162 atoms): 407 to 569 s each on 16 vCPUs (AMD EPYC)."]}